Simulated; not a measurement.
{"formula": "Rb3Ba2NpTe6", "space_group": "C2/m", "property": "Bader charges", "method": {"name": "r²SCAN+rVV10, with Bader's analysis of the density", "program": "our DFT code", "known_error": "In our tests on over 100 crystals, our DFT code's and VASP's mean charges of an element differed by 0.01 e in the median, and by about 0.3 e at most, in perchlorates, where our DFT code's match a calculation with all the electrons."}, "notes": ["A Bader charge is not an oxidation state: in a salt it's usually smaller, and in an alloy it also counts how the atoms share the space.", "Our own script averages the atoms' charges, and gives any maximum of the density on a bond between two like atoms of a non-metal or metalloid to those atoms.", "The values leave out spin–orbit coupling.", "The remaining notes are on the crystal's structure and ground state.", "A partly filled 5f shell has several states in r²SCAN, and a calculation can end in one that is up to 0.1 eV per atom above the lowest, with another gap and another ranking of the magnetic orders.", "The ground state's moments on neptunium are the spins alone, without the orbital moments that spin–orbit coupling brings. The real moments on neptunium, and their order, may be quite different, or they may vanish.", "r²SCAN+rVV10 can choose the wrong magnetic order, or give one to a crystal that really has none."], "caution": "The crystal's structure or ground state is in some doubt; see the notes after the results.", "values": {"mean_charges_e": {"Rb": 0.78, "Ba": 1.4, "Np": 1.7, "Te": -1.14}, "mean_basin_volumes_Å3": {"Rb": 31.1, "Ba": 29.7, "Np": 22.5, "Te": 55.6}}, "structure": {"cell": {"a": 8.364, "b": 14.437, "c": 8.896, "beta": 108.31}, "sites": [["Rb", "2a", 0, 0, 0], ["Rb", "4g", 0, 0.323, 0], ["Ba", "4h", 0, 0.1652, 0.5], ["Np", "2d", 0, 0.5, 0.5], ["Te", "4i", 0.281, 0, 0.7165], ["Te", "8j", 0.2185, 0.3516, 0.7132]], "relaxed_in": "r²SCAN+rVV10", "starting_structure": "a calculated one from the Alexandria database"}, "ground_state": {"method": "r²SCAN+rVV10", "program": "our DFT code", "energy_above_hull_meV_per_atom": 77, "magnetic_order": "antiferromagnetic"}, "notes_on_the_results": {"notes": ["The remaining notes are on the crystal's structure and ground state.", "The ground state's band edges weren't searched for again with spin–orbit coupling, so its gap with that may be too wide.", "In r²SCAN+rVV10, a gap as narrow as this crystal's is often half the real one, or less."]}, "run_times": {"this_property": ["Our DFT code, r²SCAN+rVV10 single point with Bader charges (24 atoms, 48 k-points, spin-polarised): 2.3 min on 16 vCPUs (AMD EPYC)."]}}